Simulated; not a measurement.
{"formula": "Cu2HgSiTe2Se2", "space_group": "Fmm2", "property": "infrared spectrum", "method": {"name": "r²SCAN+rVV10, from the harmonic vibrations at Γ and the Born charges, with the response to a field in r²SCAN", "program": "dft", "known_error": "In our tests of r²SCAN on 200 measured infrared and Raman lines of 41 crystals, half of the frequencies were within 1.6% and nine in ten within 7%, soft ones worst, but no intensity was compared with a measurement."}, "notes": ["By symmetry, the optical modes are 3A2, seen in Raman spectra alone; and 6A1 + 6B1 + 6B2, seen in both Raman and infrared spectra.", "Only a few kinds of bond are examined in naming a mode's motion, so it may also stretch others.", "The lines are at their harmonic, transverse frequencies. Stability away from Γ wasn't calculated. Intensities are areas, averaged over directions and for a mole of the formula as it's written. A relative one has the largest as 100, and is null where symmetry forbids the line. Brackets give the direction of the field that is absorbed. Only the main shares of the kinetic energy are given.", "The remaining notes are on the crystal's structure and ground state.", "r²SCAN+rVV10 puts Cu's and Ag's filled d levels too high, so such a compound's gap is typically 0.6 to 1.1 eV too narrow, and can close.", "With spin–orbit coupling a gap in r²SCAN+rVV10 is usually too narrow, so it needn't be nearer the real one than the gap without."], "caution": "Some of these results are doubtful; see the notes after them.", "values": {"infrared_active_lines": 18, "strongest_line_cm-1": null}, "structure": {"cell": {"a": 8.385, "b": 8.45, "c": 11.228}, "sites": [["Cu", "8b", 0.25, 0.25, 0], ["Hg", "4a", 0, 0, 0.2388], ["Si", "4a", 0, 0, 0.7257], ["Te", "8c", 0, 0.2257, 0.873], ["Se", "8d", 0.2225, 0, 0.6039]], "relaxed_in": "r²SCAN+rVV10", "starting_structure": "a calculated one from the Open Quantum Materials Database"}, "ground_state": {"method": "r²SCAN+rVV10", "program": "dft", "energy_above_hull_meV_per_atom": 37, "magnetic_order": "none"}, "notes_on_the_results": {"notes": ["In r²SCAN+rVV10 the least direct gap is only 0.28 eV, under our limit of 0.3 eV, below which the response to a field may not be converged. So the spectrum's numbers are only as calculated, and none but the number of lines counts as a value.", "The Born charges, as means over directions and each element's atoms, are 0.95 for Cu, 2.86 for Hg, 2.46 for Si, −1.51 for Te and −2.10 for Se. A line's dipole needn't follow from the mean Born charges, since their principal values run from 2.04 to 3.33 for Hg, from −2.54 to −0.58 for Te and from −3.32 to −1.45 for Se.", "The highest longitudinal wave lies at 389 cm⁻¹.", "Spin–orbit coupling closes the gap in r²SCAN+rVV10, so these values, which leave it out, may be far off."]}, "run_times": {"this_property": ["r²SCAN+rVV10 finite-difference Γ-point phonons with their ground state (8 atoms, 200 k-points): 2.1 min on 16 vCPUs (AMD EPYC).", "r²SCAN DFPT permittivity and Born charges with their ground state (8 atoms, 200 k-points, further k-points of its own for the field's response): 84 s on 16 vCPUs (AMD EPYC).", "Together these used 56 vCPU-minutes."]}}